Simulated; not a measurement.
{"formula": "YScMgAg", "space_group": "F-43m", "property": "plasma frequency and Fermi velocity", "method": {"name": "r²SCAN", "program": "The DFT code and BoltzTraP2 26.3.1", "known_error": "In our tests on 28 metals, its plasma frequencies missed the measured ones by 13% in the median and were mostly too high, most of all in the magnets Fe and FeSn, at 1.7 and 2.6 times the measured."}, "notes": ["BoltzTraP2 interpolated the bands from 84 irreducible k-points. The sums over the Fermi surface are at 300 K, without spin–orbit coupling. The plasma frequency is Drude's, unscreened. All electrons are taken to have one mean free path λ, which isn't calculated. Correlations that make electrons heavier are left out."], "structure": {"cell": {"a": 7.216}, "sites": [["Y", "4a", 0, 0, 0], ["Sc", "4b", 0.5, 0.5, 0.5], ["Mg", "4c", 0.25, 0.25, 0.25], ["Ag", "4d", 0.75, 0.75, 0.75]], "relaxed_in": "r²SCAN", "starting_structure": "a calculated one from the Alexandria database"}, "values": {"plasma_frequency_eV": 4.15, "rms_fermi_velocity_1e5_m_per_s": 4.17, "resistivity_times_mean_free_path_1e-16_ohm_m2": 12.4}, "ground_state": {"method": "r²SCAN", "program": "dft", "energy_above_hull_meV_per_atom": 92, "magnetic_order": "none"}, "notes_on_the_results": {"notes": ["On their own k-mesh, these sums have 0.89 states per eV and atom at the Fermi level."]}, "run_times": {"this_property": ["r²SCAN single point with band energies, 3 runs (4 atoms, 8×8×8 k-mesh): from 12 s (bands at 35 k-points) to 27 s (bands at 320 k-points) on 4 vCPUs (Intel Xeon), summing to 54 s.", "BoltzTraP2, band interpolation and Boltzmann transport, 2 runs (4 atoms, 5 bands): 4 s (35 irreducible k-points) and 5 s (84 irreducible k-points) on 4 vCPUs (Intel Xeon).", "Together these used 4.2 vCPU-minutes."]}}